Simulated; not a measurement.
{"formula": "TaGa", "space_group": "Cmcm", "property": "optical response and colour of a metal", "method": {"name": "r²SCAN", "program": "dft", "known_error": "In our tests on 21 metals, its reflectance near 633 nm missed the measured one by 4 percentage points in the median, but by 19 to 28 in copper, TiN and AuAl₂, and in an earlier test by 38 in VN."}, "notes": ["The spectrum is that of independent particles, without local fields or spin–orbit coupling. The free electrons' damping isn't calculated, but taken as 0.1 eV. The transitions between bands are smeared by 0.1 eV, and their lifetimes, which would smooth peaks and dips, are left out.", "A reflectance is a flat surface's at normal incidence, and the colour is that of its mirror reflection in daylight. They and ε are means over polarisations. The film is free-standing and has that mean ε, and the sunlight is AM1.5G. The sphere is far smaller than the wavelength, and a value for a range is a mean over photon energy.", "The lowest plasmon is taken as the first energy at which ε₁ rises through zero with an ε₂ under 2, or under 5 if that zero is sharp. The strongest peak of energy loss can lie far higher. Over 8 eV ε₁ often grazes zero, so the plasmon can be many eV wide, and another zero could have counted. Its energy hasn't been tested against measurement."], "structure": {"cell": {"a": 3.502, "b": 9.892, "c": 3.735}, "sites": [["Ta", "4c", 0, 0.1579, 0.25], ["Ga", "4c", 0, 0.4223, 0.25]], "relaxed_in": "r²SCAN", "starting_structure": "a calculated one from the Alexandria database"}, "values": {"unscreened_plasma_energy_of_free_electrons_eV": 3.41, "least_unscreened_plasma_energy_over_polarisations_eV": 3.07, "polarisation_of_plasmon_and_onset": "along c", "lowest_plasmon_eV": 18.95, "interband_onset_eV": null, "reflectance_percent": {"450 nm": 47, "550 nm": 50, "633 nm": 52, "650 nm": 52}, "permittivity_at_633_nm": {"ε1": 3.4, "ε2": 21}, "interband_ε2": {"0.5 eV": 54, "0.75 eV": 44, "1 eV": 35, "1.25 eV": 30, "1.5 eV": 25, "2 eV": 20, "3 eV": 14, "5 eV": 13}, "colour_CIELAB": {"L*": 76, "a*": 0, "b*": 3, "C*": 3}, "sunlight_absorbed_by_an_opaque_piece_percent": 45, "daylight_through_a_10_nm_film_percent": 23, "width_of_hyperbolic_range_eV": 0.0, "absorption_of_a_small_sphere_in_water_um2_per_um3": {"400 to 700 nm": 13, "700 to 1350 nm": 5.0}, "mean_interband_ε2_from_800_to_2500_nm": 37}, "ground_state": {"method": "r²SCAN", "program": "dft", "energy_above_hull_meV_per_atom": 52, "magnetic_order": "none"}, "notes_on_the_results": {"notes": ["The free electrons' plasma energy is 3.41 eV (3.1 along a, 3.5 along b and 3.6 along c). The plasmon is given for light polarised along c, where the crystal conducts best. That polarisation's ε₁ first rises through zero at 0.99 eV, but with an ε₂ of 31 that is too damped to count as a plasmon. The lowest zero that is sharp, or has little loss, is the plasmon at 18.95 eV.", "Up to 8 eV, the mean ε₂ of the transitions between bands has a local peak of 12 at 6.0 eV. For light polarised along c, the ε₂ of the transitions between bands is already over 1 at 0.3 eV, the lowest energy that is looked at, so no onset is given. A clear window, in which it stays under 1 just above the plasmon, is looked for only where the plasmon lies under 5 eV.", "At 633 nm, depending on the polarisation, it reflects 49% along a, 53% along b and 54% along c, a contrast of 4 points by the unrounded values.", "The absorption of a small sphere of it in water has no strong, clear peak between 0.5 and 5 eV, but rises to 36 μm² per μm³ by 5 eV. The sphere's plasmon needs ε₁ near −3.5 and a small ε₂.", "From 0.39 eV to 1.60 eV, ε₁ is negative for one polarisation and positive for another, and that is the widest of several such stretches. But to count as hyperbolic it has to be larger in size than ε₂ in both, and no such range is 0.05 eV wide. Within that stretch it comes nearest at 0.77 eV, where ε is 2.5 + 58i along a, 7.9 + 38i along b and −8.4 + 41i along c."]}, "run_times": {"this_property": ["r²SCAN single point with independent-particle optics (4 atoms, 864 k-points, 432-point k-mesh for the optics, 58 bands, k·p interpolation between the k-points): 34 s on 4 vCPUs (AMD EPYC)."]}}